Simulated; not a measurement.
{"formula": "Y4CoAu", "space_group": "P-1", "property": "a calculation that gave no result", "of": {"calculation": "a calculation of field gradients", "settings": {"element": "Au", "spin_orbit": false}}, "method": {"name": "a calculation of field gradients, for the crystal as relaxed in r²SCAN", "program": "dft"}, "notes": ["The remaining notes are on the crystal's structure and ground state.", "r²SCAN puts the magnetic metals Cr, Fe and Co too low in energy beside many of their compounds, so one that has been made can seem unstable, most of all where that element is among its competing phases.", "r²SCAN can give a metal moments that are too large, or that the real one lacks, and can choose the wrong order."], "caution": "The crystal's structure or ground state is in some doubt; see the notes after the results.", "structure": {"cell": {"a": 6.274, "b": 7.37, "c": 7.765, "alpha": 109.77, "beta": 100.64, "gamma": 104.75}, "sites": [["Y", "2i", 0.017, 0.36, 0.2302], ["Y", "2i", 0.1851, 0.8546, 0.2735], ["Y", "2i", 0.3682, 0.1612, 0.9696], ["Y", "2i", 0.3823, 0.3821, 0.6547], ["Co", "2i", 0.2498, 0.5053, 1], ["Au", "2i", 0.3694, 0.783, 0.6244]], "relaxed_in": "r²SCAN", "starting_structure": "a calculated one from the Alexandria database"}, "ground_state": {"method": "r²SCAN", "program": "dft", "energy_above_hull_meV_per_atom": 68, "magnetic_order": "antiferromagnetic"}, "notes_on_the_results": {"notes": ["The electrons settled in another state when they were calculated again.", "The remaining notes are on the crystal's structure and ground state.", "The crystal's relaxation began in space group C2/c with 12 atoms in the primitive cell, and didn't keep that symmetry.", "Against the structure on which the magnetic orders were first compared, the lowest one's relaxation strains the crystal by up to 8.2% and shifts atoms by up to 0.20 Å."]}, "run_times": {"this_calculation": ["r²SCAN single point with electric field gradients, 3 runs (24 atoms, 320 k-points, spin-polarised, 800 eV cutoff): 81 min to 1.8 h each on 32 vCPUs, summing to 4.7 h."]}}